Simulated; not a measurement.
{"formula": "LiCl", "space_group": "Fm-3m", "property": "elastic stiffness", "method": {"name": "r²SCAN, from the stresses under strains of about 1% with the atoms relaxed, at 0 K", "program": "dft", "known_error": "In our tests of r²SCAN on semiconductors and insulators without moments, the bulk modulus was typically 6% from the measured one (167 crystals), and the shear modulus 4%, mostly too high (57)."}, "notes": ["The constants are the independent ones, in Voigt's notation.", "The first three moduli are a polycrystal's, as Hill's means of Reuss's and Voigt's bounds, and they give the sound speeds and the Debye temperature. The hydrostatic bulk modulus is a single crystal's, in the limit of zero pressure. The minimum conductivity is Cahill's estimate of what vibrations alone would carry in the same solid fully disordered, at high temperature, and isn't the crystal's.", "An elastically stable crystal can still have unstable vibrations.", "The remaining notes are on the crystal's structure and ground state.", "The gap of a halide in r²SCAN is typically 25 to 35% too narrow, by our tests."], "structure": {"cell": {"a": 5.113}, "sites": [["Li", "4a", 0, 0, 0], ["Cl", "4b", 0.5, 0.5, 0.5]], "relaxed_in": "r²SCAN", "starting_structure": "a measured one from the Crystallography Open Database"}, "values": {"bulk_modulus_GPa": 34.8, "shear_modulus_GPa": 23.9, "young_modulus_GPa": 58.3, "poisson_ratio": 0.22, "elastically_stable": true, "elastic_constants_GPa": {"C11": 60.7, "C12": 21.9, "C44": 27.4}, "density_g_per_cm3": 2.11, "hydrostatic_bulk_modulus_GPa": 34.8, "bulk_modulus_bounds_GPa": [34.8, 34.8], "shear_modulus_bounds_GPa": [23.6, 24.2], "universal_anisotropy_index": 0.13, "bulk_over_shear_modulus": 1.46, "young_moduli_along_x_y_z_GPa": [49.1, 49.1, 49.1], "linear_compressibilities_along_x_y_z_per_TPa": [9.57, 9.57, 9.57], "longitudinal_sound_speed_km_per_s": 5.63, "transverse_sound_speed_km_per_s": 3.37, "mean_sound_speed_km_per_s": 3.73, "debye_temperature_K": 434, "minimum_lattice_thermal_conductivity_W_per_m_K": 1.1}, "measured": ["The measured bulk modulus is 35.4 GPa, at 4.2 K (quoted by Doll and Stoll, arXiv:cond-mat/9707218, 1997).", "The measured isotropic Poisson's ratio is 0.245, at 298 K (quoted by Sanditov et al., Physics of the Solid State, 2021).", "The measured longitudinal speed of sound is 5.26 km/s, at 298 K (quoted by Belomestnykh, 2004).", "The measured transverse speed of sound is 3.06 km/s, at 298 K (quoted by Belomestnykh, 2004).", "The measured Debye temperature is 429 K, from elastic constants at 4.2 K (Lewis et al., Physical Review, 1967).", "The measured elastic constants are C₁₁ = 49.3 GPa, C₁₂ = 23.1 GPa and C₄₄ = 24.9 GPa, at room temperature, on a single crystal (quoted by Yousefpour and Bhattacharya, arXiv:2612.09144, 2026).", "Crystals usually soften as they warm, so a modulus that is measured at room temperature tends to lie below the true one at 0 K.", "Measured: C11 49.4 GPa (300 K).", "Measured: C11 49.4 GPa (single crystal, 300 K).", "Measured: C11 49.27 GPa (single crystal, 300 K).", "Measured: C12 22.23 GPa (NaCl type, single crystal, 299 K).", "Measured: C12 23.1 GPa (single crystal, 295 K).", "Measured: C12 23.1 GPa (single crystal, 300 K).", "Measured: C44 24.6 GPa (rock-salt, single crystal, 298 K).", "Measured: C44 24.95 GPa (B1, single crystal, 298 K, adiabatic).", "Measured: C44 24.89 GPa (NaCl type, single crystal, 299 K).", "Measured: Debye temperature 422 K (calorimetric, low-temperature limit).", "Measured: Debye temperature 420 K (from measurements near half the Debye temperature).", "Measured: Poisson's ratio 0.248 (rock salt, 295 K, Hill average of single-crystal constants, ultrasonic pulse).", "Measured: Poisson's ratio 0.245 (298 K).", "Measured: Poisson's ratio 0.217 (rock salt, 300 K, Hill average of single-crystal constants, ultrasonic pulse).", "Measured: Young's modulus 47.97 GPa (NaCl structure, polycrystal, 298 K, Voigt-Reuss-Hill average of single-crystal constants, from single-crystal elastic constants).", "Measured: bulk modulus 31.9 GPa (isothermal, static compression).", "Measured: bulk modulus 32.4 GPa.", "Measured: bulk modulus 29.8 GPa.", "Measured: density 2.068 g/cm³ (rock-salt, 298 K).", "Measured: density 2.068 g/cm³ (rock salt, 295 K, X-ray density).", "Measured: longitudinal speed of sound 5.256 km/s (rock salt, 295 K, Hill average of single-crystal constants, ultrasonic pulse).", "Measured: longitudinal speed of sound 5.273 km/s (rock salt, 295 K, Hill average of single-crystal constants, ultrasonic pulse).", "Measured: longitudinal speed of sound 5.256 km/s (rock salt, 295 K, Hill average of measured single-crystal constants, ultrasonic pulse).", "Measured: shear modulus 19.23 GPa (rock salt, 295 K, Hill average of measured single-crystal constants, ultrasonic pulse).", "Measured: shear modulus 19.23 GPa (rock salt, 295 K, Hill average of single-crystal constants, ultrasonic pulse).", "Measured: shear modulus 20.04 GPa (rock salt, 300 K, Hill average of measured single-crystal constants, ultrasonic pulse).", "Measured: transverse speed of sound 3.058 km/s (298 K).", "Measured: transverse speed of sound 3.046 km/s (rock salt, 295 K, Hill average of single-crystal constants, ultrasonic pulse).", "Measured: transverse speed of sound 3.108 km/s (rock salt, 300 K, Hill average of single-crystal constants, ultrasonic pulse)."], "ground_state": {"method": "r²SCAN", "program": "dft", "energy_above_hull_meV_per_atom": 0, "magnetic_order": "none"}, "run_times": {"this_property": ["r²SCAN relaxation in a fixed cell for the elastic constants, 2 runs (2 atoms, 8×8×8 k-mesh, 1 step): 3 to 13 s each on 4 vCPUs (AMD EPYC)."]}}